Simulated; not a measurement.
{"formula": "TiTaCrRu", "space_group": "P4mm", "property": "magnetic ground state among collinear orders", "method": {"name": "r²SCAN", "program": "dft", "known_error": "On metals of V to Ni other than oxides and halides in our tests, it told rightly whether a magnet has a net moment or is an antiferromagnet in 82 of 96, made strong magnets' net moments 14% too large on average, and gave moments to 13 of 22 that have no magnetic order. Its competing phases and elements may have used any of our builds. Put on one zero, their energies agreed within 0.13 meV per atom in nine of ten, but about one magnetic run in fifty ended in another state."}, "notes": ["The moments are spins alone, and a site's is that within a sphere whose radius is about 0.4 of its atom's shortest bond.", "The values with spin–orbit coupling rest on a further run, with no atom moved and the spins started along c. All the others leave it out.", "Moments that are too large can reverse the polarisation's sign, as they do in iron.", "r²SCAN puts the magnetic metals Cr, Fe and Co too low in energy beside many of their compounds, so one that has been made can seem unstable, most of all where that element is among its competing phases.", "In our tests r²SCAN made most magnetic metals' net moments too large, a few by over half. A weak moment can be several times too large, and even a large one may not be real."], "caution": "Some of these results are doubtful; see the notes after them.", "values": {"magnetic_order": "ferromagnetic", "kind_of_order_is_decided_in_this_method": true, "net_moment_μB_per_formula_unit": 0.77, "magnetisation_T": 0.15, "site_moments_μB": {"Ti": -0.28, "Ta": -0.18, "Cr": 1.27, "Ru": 0.07}, "spin_polarisation_at_fermi_level_percent": -54, "with_spin_orbit": {"sizes_of_spin_moments_μB": {"Ti": 0.28, "Ta": 0.18, "Cr": 1.28}, "net_spin_moment_μB_per_formula_unit": 0.78}, "without_it_on_the_same_k_points": {"sizes_of_spin_moments_μB": {"Ti": 0.29, "Ta": 0.18, "Cr": 1.28}, "net_spin_moment_μB_per_formula_unit": 0.78}, "list_of_orders": [{"order": "parallel spins", "energy_meV_per_magnetic_atom": 0}, {"order": "spins opposed in none of the Cr–Cr pairs at 3.08 Å, none at 4.36 Å and all at 6.22 Å", "energy_meV_per_magnetic_atom": 5.2}, {"order": "spins opposed in 1/4 of the Cr–Cr pairs at 3.08 Å, half at 4.36 Å and none at 6.22 Å", "energy_meV_per_magnetic_atom": 62}, {"order": "spins opposed in half of the Cr–Cr pairs at 3.08 Å, all at 4.36 Å and none at 6.22 Å (1.0 μB on Cr)", "energy_meV_per_magnetic_atom": 78}]}, "structure": {"cell": {"a": 3.081, "c": 6.22}, "sites": [["Ti", "1a", 0, 0, 0], ["Ta", "1a", 0, 0, 0.4912], ["Cr", "1b", 0.5, 0.5, 0.2442], ["Ru", "1b", 0.5, 0.5, 0.7487]], "relaxed_in": "r²SCAN", "starting_structure": "a calculated one from the Alexandria database"}, "ground_state": {"method": "r²SCAN", "program": "dft", "energy_above_hull_meV_per_atom": 78}, "notes_on_the_results": {"notes": ["By their coarse meshes of k-points, the list's energies can be several meV off.", "The polarisation is averaged over about 0.1 eV, and is negative since it favours the minority spin.", "The opposed moments on Ti are too small to count in the order's name, and over 0.5 μB they would make it ferrimagnetic.", "This is the lowest state found from 13 collinear starts. The list's distances and energies, per Cr, are from rougher runs with fewer k-points, on the structure relaxed from parallel spins. With the two compared states relaxed and with the full k-points, the best other state lies 5.5 meV per Cr higher. The list leaves out further states, from +89 up."]}}